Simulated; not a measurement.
{"formula": "Li3PaU2S6", "space_group": "C2/m", "property": "orbital make-up of the electronic states", "method": {"name": "r²SCAN, with Löwdin's projections of the states", "program": "our DFT code", "known_error": "In our tests on 61 crystals, our DFT code and VASP agreed within 0.05 eV on a centre and 1 point on a share nine times in ten, but another choice of orbitals often changes a share by 10 to 60% of itself, and typically moves a centre by 0.1 eV, or by 0.3 for an early metal's d and 0.7 for a metal's p."}, "notes": ["Our DFT code projects the states on free atoms' orbitals, made orthogonal by Löwdin's method, and our own script averages over energy, so counts and shares are approximate.", "A shell's centre is the mean energy of the middle 80% of its filled states, over all its element's atoms, and its marks are the means around their 10% and 90% points. Its count includes its share of the bonds, so a formally empty shell has one too.", "Energies are from the Fermi level, and states are counted down to −12 eV, or −17 for Pa 6d, U 6d and S 3p. A shell may have gaps between its marks, so its centre is a mean and needn't be a level. Weight in a distant band can pull a mark far out, and the centre too.", "In reality the 5f states of Pa and U are much changed by spin–orbit coupling and by correlation, which are left out, so their figures are only a rough guide.", "Densities of states are of both spins, and are converged to about 5%, except beside narrow peaks and in dips. Those at the Fermi level are averaged over about 0.1 eV, so beside a steep edge they take in its tail.", "The rest of the states lies in shells that aren't named, such as most elements' outer s, or in no orbital, as between the atoms. Most metals' empty p shells aren't projected on, so their neighbours' counts and shares take in part of that weight.", "The d shells of Pa and U are wide enough to take in part of the neighbours' states, so their weight in the filled states and at the Fermi level can be too high.", "The remaining notes are on the crystal's structure and ground state.", "Few compounds of Pa have been made, so a missing competing phase is likelier than usual.", "A partly filled 5f shell has several states in r²SCAN, and a calculation can end in one that is up to 0.1 eV per atom above the lowest, with another gap and another ranking of the magnetic orders.", "The ground state's moments on protactinium and uranium are the spins alone, without the orbital moments that spin–orbit coupling brings. The real moments on protactinium and uranium, and their order, may be quite different, or they may vanish.", "r²SCAN puts the filled 5f levels of protactinium and uranium too high and the empty ones too low, which can close a gap.", "r²SCAN can give a metal moments that are too large, or that the real one lacks, and can choose the wrong order."], "values": {"filled_shells": {"Pa 6d": {"electrons_per_atom": 2.6, "centre_eV": null, "lower_mark_eV": null, "upper_mark_eV": -0.9}, "Pa 5f": {"electrons_per_atom": 1.8, "centre_eV": -1.52, "lower_mark_eV": -4.2, "upper_mark_eV": -0.2}, "U 6d": {"electrons_per_atom": 2.3, "centre_eV": null, "lower_mark_eV": null, "upper_mark_eV": -0.5}, "U 5f": {"electrons_per_atom": 3.0, "centre_eV": -1.05, "lower_mark_eV": -3.5, "upper_mark_eV": -0.5}, "S 3p": {"electrons_per_atom": 4.6, "centre_eV": -4.18, "lower_mark_eV": -5.5, "upper_mark_eV": -3.1}}, "states_at_the_fermi_level_per_eV_per_atom": 0.25, "mean_states_per_eV_per_atom_in_ranges_from_the_fermi_level": {"−1.5 to 0 eV": 0.44, "−0.3 to 0 eV": 0.24, "0 to 0.3 eV": 0.31, "0 to 1.5 eV": 1.3}, "shares_at_the_fermi_level_percent": {"Pa 5f": 39, "U 5f": 24, "U 6d": 22, "S 3p": 8, "Pa 6d": 4, "the rest": 3}, "states_at_the_fermi_level_per_eV_per_atom_of_its_element": {"Pa 6d": 0.11, "Pa 5f": 1.18, "U 6d": 0.33, "U 5f": 0.37, "S 3p": 0.041}}, "structure": {"cell": {"a": 6.709, "b": 11.63, "c": 6.751, "beta": 109.38}, "sites": [["Li", "2a", 0, 0, 0], ["Li", "4g", 0, 0.3329, 0], ["Pa", "2d", 0, 0.5, 0.5], ["U", "4h", 0, 0.1669, 0.5], ["S", "4i", 0.2578, 0, 0.7587], ["S", "8j", 0.249, 0.1641, 0.2395]], "relaxed_in": "r²SCAN", "starting_structure": "a calculated one from the Alexandria database"}, "ground_state": {"method": "r²SCAN", "program": "our DFT code", "energy_above_hull_meV_per_atom": 41, "magnetic_order": "antiferromagnetic"}, "notes_on_the_results": {"notes": ["Part of Pa 6d lies far down, among the s bands, which pull its lower mark down to −13.8 eV, and can pull its centre too, which comes out at −5.24 eV, so neither is given as a value.", "Part of U 6d lies far down, among the s bands, which pull its lower mark down to −13.3 eV, and can pull its centre too, which comes out at −4.88 eV, so neither is given as a value.", "Within 1.5 eV of the Fermi level the density of states, per eV and atom and averaged over about 0.1 eV, is highest (2.23) at +1.35 eV. Unaveraged, it is under 0.002, as in a gap or a very light band, from about −2.87 to −1.07 eV."]}, "run_times": {"this_property": ["Our DFT code, r²SCAN single point with density of states (24 atoms, 108 k-points, 864-point k-mesh for the density of states, spin-polarised): 3.8 min on 16 vCPUs (Intel Xeon)."]}}